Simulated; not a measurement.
{"film": "amorphous Al₂SiO₅", "gas": "Kr", "method": "Plane-wave PAW DFT in VASP 6.6.1, at Γ, in fixed periodic cells with one neutral molecule or atom of the gas. The learned potential PET-MAD-S 1.6, with D3, proposed the sites and paths, and chose the optimiser's steps. Any structure here was then relaxed on r²SCAN+rVV10's own forces, with a cutoff of 400 eV and VASP's standard PAW datasets for most non-metals. Those settings also gave the vibrations, and leave multiple bonds such as N₂'s about 1% too long. Energies are single points at those structures, with more accurate datasets and a cutoff of 600 eV, in r²SCAN+rVV10, rev-vdW-DF2, PBE0-D3(BJ) and r²SCAN. The last lacks long-range dispersion, and any of them may prefer another site or path than the first's. Spin is assumed to be absent. Energies have no zero-point or thermal term, unless they say so.", "cells": "The film is modelled by 6 periodic cells, with no surface, which were chosen from 8 for a low energy, a wide gap and few dangling bonds. First the learned potential PET-MAD-S 1.6 quenched them from the melt at a median of about 70 K/ps, with springs to keep hot anions from pairing. r²SCAN, in an earlier build of our DFT code, then aged each by keeping whichever of over 100 local disturbances lowered it, and r²SCAN+rVV10 relaxed it to zero stress. This case tried 5 of them, with their atoms relaxed again in VASP.", "check_against_measurements": "This case has no verdict of its own. r²SCAN+rVV10's medians, with zero-point energy, were compared with measurements by marks that were set beforehand. For He, Ne, H₂, O₂, Ar and N₂ in plain, melt-quenched amorphous SiO₂ they're 0.07 eV from silica glass's heats of solution on average, and five bind too strongly. That passes the mark of 0.1 eV, but is 64% of their mean size, so it shows little more than that they're small. SiO₂ of ordinary density that was built by bond switching does the same.", "known_errors": "These are in r²SCAN+rVV10, with percentages of the values' mean size. A case's cells scatter by 0.12 eV (33%) on average, as a standard deviation, so a median of five is itself rough. In cells of 22 films, nearly all of light elements, eight k-points, relaxing at the final settings, or single points in a second code (our DFT code) each moved the value by at most 0.006 eV (under 2%) on average, as did eight copies of the cell with one molecule, in the learned potential. A harder search from another seed found a site more than 0.05 eV lower in 1 of 30 cells, by 0.38 eV (57% of that one).", "film_alone": {"atoms_in_a_cell": {"Al": 28, "O": 70, "Si": 14}, "density_g_per_cm3": 2.81, "median_gap_at_Γ_eV": {"r²SCAN+rVV10": 4.51, "rev-vdW-DF2": 3.9, "PBE0-D3(BJ)": 6.47, "r²SCAN": 4.6}}, "definitions": "A cell's energy of solution is that of moving one molecule or atom from the vacuum to the lowest site found in that cell, and is negative where it binds. The gas has to stay whole, with no new covalent bond, though it may bind to a metal's ion, and H₂O, NH₃, HF and H₂ to any cation. The potential relaxed it from dozens of starts in each cell, and r²SCAN+rVV10 from the lowest few of those. A real film also has rare sites that cells so small lack, which could hold the first of a gas more tightly. The gas's vibrations are harmonic, with the film held. One whose force constant is negative or under 0.05 eV/Å² is listed as soft, and is raised to that wherever it's used. The film's strain energy is that of its atoms as they stand, with the gas taken away, minus the relaxed film's. Two of the film's atoms count as bonded up to 0.33 Å beyond their covalent radii's sum, but not a metal to a metal, Si or Ge, nor two cations that only share an edge. A bond is listed as broken or made only if their distance also changes by more than 0.5 Å.", "cells_with_a_value": 5, "median_energy_of_solution_eV": {"r²SCAN+rVV10": 0.52, "rev-vdW-DF2": 0.66, "PBE0-D3(BJ)": 0.54, "r²SCAN": 0.86}, "methods_with_dispersion_agree": {"on_the_sign": true, "spread_eV": 0.14, "as_a_percent_of_r²SCAN+rVV10's": 27}, "r²SCAN+rVV10's_median_with_the_gas's_zero-point_energy_eV": 0.54, "by_cell": {"cell 1": {"energy_above_the_free_gas_eV": {"r²SCAN+rVV10": 1.19, "rev-vdW-DF2": 1.23, "PBE0-D3(BJ)": 1.2, "r²SCAN": 1.57}, "r²SCAN+rVV10": {"zero-point_energy_above_the_free_gas's_eV": 0.03, "gas's_wavenumbers_per_cm": [110, 120, 180], "nearest_contacts_Å": "Kr···O 2.76, Kr···O 2.81, Kr···Al 2.88, Kr···O 2.90, Kr···O 2.90, Kr···O 2.92", "gas's_Bader_charge": 0.0, "from_its_centre_to_the_untouched_film's_nearest_atom_Å": 2.55, "film's_largest_move_Å": "Al 1.53", "film's_strain_energy_eV": 0.3, "film's_bonds_changed": {"broken": {"Al–O": 3}, "made": {"Al–O": 2, "Si–O": 1}}, "film's_atoms_within_4_Å_of_that_centre": "O -0.12 -2.55 -1.02; O -0.53 1.39 2.39; Al -0.92 -1.54 -2.25; O 2.04 1.77 1.04; O 0.16 -0.35 -2.88; O 1.76 -0.65 2.24; O -2.72 1.04 0.40; O -2.43 -0.93 -1.50; O 1.26 2.35 -1.51; Al 0.18 -0.14 3.10; Al 0.42 1.40 -2.81; Si 2.51 2.09 -0.50; O -0.94 -1.46 2.84; O 3.18 0.69 -0.97; Al 0.76 2.63 2.03; Al -2.31 1.67 1.99; O -0.98 2.29 -2.43; Si -3.35 0.40 -0.93; O 0.82 -3.14 1.65; Al 1.35 -3.37 -0.23; Si 2.16 -2.24 1.95; Al -0.34 3.48 -1.17; O 0.16 3.68 0.56; O 2.83 -2.46 0.45; Al 2.94 0.80 2.37"}}, "cell 2": {"energy_above_the_free_gas_eV": {"r²SCAN+rVV10": 0.36, "rev-vdW-DF2": 0.48, "PBE0-D3(BJ)": 0.37, "r²SCAN": 0.71}, "r²SCAN+rVV10": {"zero-point_energy_above_the_free_gas's_eV": 0.02, "gas's_wavenumbers_per_cm": [60, 90, 160], "nearest_contacts_Å": "Kr···O 2.78, Kr···Al 2.85, Kr···O 2.88, Kr···O 3.08, Kr···O 3.15, Kr···O 3.16", "gas's_Bader_charge": 0.01, "from_its_centre_to_the_untouched_film's_nearest_atom_Å": 2.55, "film's_largest_move_Å": "O 0.24", "film's_strain_energy_eV": 0.2, "film's_bonds_changed": "none", "film's_atoms_within_4_Å_of_that_centre": "O -2.77 0.20 0.22; Al 2.77 0.67 -0.07; O 2.68 -1.03 -0.20; O -2.26 -1.69 -1.23; O 0.80 3.01 0.48; O 2.42 1.31 1.56; O 2.22 1.85 -1.29; O -1.63 -2.14 1.68; O -0.01 -2.05 -2.64; Si -3.07 -0.10 -1.38; O -0.11 2.05 2.70; Si 1.28 2.45 1.98; Al -1.82 -2.90 0.06; Al 1.64 1.34 -2.91; O -0.02 1.60 -3.27; O 2.05 -0.32 -3.00; O -0.03 -0.54 3.61; O -2.29 0.50 2.81; O -1.29 3.10 -1.57; O -0.37 -3.73 -0.37; Si -3.39 0.23 1.68; O -2.36 -0.07 -2.96; Al -1.67 -1.75 -2.96; Al -0.85 -2.00 3.24; Al -0.52 3.95 -0.28"}}, "cell 3": {"energy_above_the_free_gas_eV": {"r²SCAN+rVV10": -0.22, "rev-vdW-DF2": -0.11, "PBE0-D3(BJ)": -0.2, "r²SCAN": 0.1}, "r²SCAN+rVV10": {"zero-point_energy_above_the_free_gas's_eV": 0.01, "gas's_wavenumbers_per_cm": [50, 60, 90], "nearest_contacts_Å": "Kr···O 3.01, Kr···O 3.07, Kr···O 3.28, Kr···O 3.38, Kr···O 3.39, Kr···O 3.41", "gas's_Bader_charge": 0.0, "from_its_centre_to_the_untouched_film's_nearest_atom_Å": 2.91, "film's_largest_move_Å": "O 0.11", "film's_strain_energy_eV": 0.04, "film's_bonds_changed": "none", "film's_atoms_within_4_Å_of_that_centre": "O 2.53 -0.07 1.63; O -2.52 1.28 -1.18; O 0.91 -1.13 -2.94; O -0.50 -2.88 -1.69; O -1.45 -2.94 0.84; O -2.01 -0.72 2.66; Al 0.15 -3.49 -0.08; O 3.15 1.41 -0.61; Al -3.17 -0.20 -1.65; O -2.18 -1.15 -2.68; O -2.43 2.46 1.16; O 1.03 3.35 -1.03; Si 3.60 0.61 0.66; Al -2.66 0.90 2.46; Al 2.28 2.44 -1.72; O 1.86 -3.09 -1.21; Si 0.97 -2.69 -2.54; O 1.88 1.39 -3.05; O -3.64 -1.26 -0.32; Al -1.59 -2.38 2.60; Si -2.90 2.62 -0.43; Si 2.11 -0.13 -3.37"}}, "cell 4": {"energy_above_the_free_gas_eV": {"r²SCAN+rVV10": 0.52, "rev-vdW-DF2": 0.66, "PBE0-D3(BJ)": 0.54, "r²SCAN": 0.86}, "r²SCAN+rVV10": {"zero-point_energy_above_the_free_gas's_eV": 0.02, "gas's_wavenumbers_per_cm": [90, 120, 120], "nearest_contacts_Å": "Kr···O 2.79, Kr···O 2.83, Kr···Al 2.87, Kr···O 2.94, Kr···O 3.03, Kr···O 3.03", "gas's_Bader_charge": 0.01, "from_its_centre_to_the_untouched_film's_nearest_atom_Å": 2.42, "film's_largest_move_Å": "O 0.39", "film's_strain_energy_eV": 0.31, "film's_bonds_changed": {"made": {"Al–O": 1}}, "film's_atoms_within_4_Å_of_that_centre": "O -0.88 1.72 -2.01; O 1.43 -2.03 -1.35; Al -0.05 1.47 2.46; O -2.61 -1.01 0.91; O -1.08 0.05 2.83; O 1.60 0.58 2.50; O 3.10 -0.61 0.35; Si 2.55 -2.07 -0.22; O 0.72 2.90 1.55; O 1.26 2.95 -1.06; Si -0.28 3.13 -1.48; O -2.38 -0.33 -2.51; Si -2.45 -0.65 2.46; Al 2.06 3.01 0.46; O 2.01 -2.97 1.01; Al -2.57 -2.68 0.39; Si -1.79 1.02 -3.11; Al 3.27 0.41 1.81; O -1.07 -3.53 0.91; O -1.64 2.64 2.31; O -1.25 3.76 -0.32"}}, "cell 5": {"energy_above_the_free_gas_eV": {"r²SCAN+rVV10": 1.01, "rev-vdW-DF2": 1.1, "PBE0-D3(BJ)": 1.04, "r²SCAN": 1.38}, "r²SCAN+rVV10": {"zero-point_energy_above_the_free_gas's_eV": 0.02, "gas's_wavenumbers_per_cm": [80, 110, 170], "nearest_contacts_Å": "Kr···O 2.85, Kr···O 2.88, Kr···O 2.89, Kr···O 2.89, Kr···O 2.97, Kr···O 2.98", "gas's_Bader_charge": 0.01, "from_its_centre_to_the_untouched_film's_nearest_atom_Å": 2.47, "film's_largest_move_Å": "O 0.67", "film's_strain_energy_eV": 0.42, "film's_bonds_changed": {"made": {"Al–O": 1}}, "film's_atoms_within_4_Å_of_that_centre": "O -0.03 -2.16 1.86; O 0.21 2.70 -0.98; O 1.50 0.76 -2.35; O -2.56 -0.54 -1.22; O 1.31 -0.06 2.67; O 2.31 -1.71 0.80; O -2.12 2.16 0.18; Si 1.46 -1.55 2.22; Al -1.62 -0.31 -2.62; Si 0.50 2.03 -2.39; O -2.16 0.13 2.48; O -0.97 1.42 -2.84; O 1.85 -2.06 -1.91; Al -1.74 -1.67 2.44; Si -1.06 3.30 -0.17; Si 2.13 -2.76 -0.52; Al -2.96 1.39 1.45; O -0.28 -1.09 -3.43; Al 1.63 -0.91 -3.21; O -0.26 2.26 3.11; Al -3.46 -1.70 -0.36; O -2.91 -2.29 1.22; Al 3.32 0.94 -1.95; O 3.94 0.09 -0.53; O 1.01 -3.85 -0.08"}}}, "notes_on_the_results": {"doubts": ["At cell 1's lowest site, the film has settled 0.03 eV below its first form, even with the gas taken out, so that energy counts from the settled film.", "At cell 5's lowest site, the film has settled 0.06 eV below its first form, even with the gas taken out, so that energy counts from the settled film."]}, "run_times": ["r²SCAN+rVV10 relaxation and vibrations of the free gas, in VASP (1 atoms): 47 s on 16 vCPUs (AMD EPYC).", "single points in r²SCAN+rVV10, then rev-vdW-DF2, then r²SCAN, then PBE0-D3(BJ), in VASP, 18 runs (1 to 113 atoms): 177 to 1,590 s each on 16 vCPUs (AMD EPYC, Intel Xeon).", "r²SCAN+rVV10 relaxation of the film alone, in VASP, 13 runs (112 atoms): 148 to 907 s each on 16 vCPUs (AMD EPYC, Intel Xeon).", "the search for sites and paths with the learned potential PET-MAD-S 1.6, 5 runs (113 atoms): 2,730 to 6,962 s each on 16 vCPUs (AMD EPYC, Intel Xeon).", "r²SCAN+rVV10 relaxation of the gas at a site, in VASP, 11 runs (113 atoms): 145 to 293 s each on 16 vCPUs (AMD EPYC, Intel Xeon).", "r²SCAN+rVV10 search for the saddle at a top, in VASP, 16 runs (113 atoms): 313 to 2,130 s each on 16 vCPUs (AMD EPYC, Intel Xeon).", "r²SCAN+rVV10 relaxations from both sides of the highest top, in VASP, 5 runs (113 atoms): 1,562 to 2,822 s each on 16 vCPUs (AMD EPYC, Intel Xeon).", "single points in r²SCAN+rVV10, in VASP, 10 runs (112 atoms): 185 to 396 s each on 16 vCPUs (AMD EPYC, Intel Xeon).", "r²SCAN+rVV10 vibrations of the gas in the held film, in VASP, 10 runs (113 atoms): 351 to 666 s each on 16 vCPUs (AMD EPYC)."]}